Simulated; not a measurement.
{"formula": "AuCl", "space_group": "P4_2/ncm", "property": "band gap", "method": {"name": "HSE06, without phonons or spin–orbit coupling, but for the values that name the coupling", "program": "dft", "known_error": "In our tests on 150 semiconductors to which it gave 1 to 4 eV, HSE06 missed the measured gap by 0.3 eV on average, and was up to about 1 eV too narrow in ionic ones."}, "notes": ["HSE06's band edges were sought on its k-mesh, at points where the ground state's bands lie at or near their edges, and where its own levels pointed to a narrower gap. So a place that symmetry doesn't fix is usually taken from those bands, and is only rough.", "The change that spin–orbit coupling makes to the gap is from HSE06 made self-consistent with it.", "In our tests on 16 gaps under 4 eV, HSE06 with the coupling was 0.2 eV narrower than measured on average, and it can be 1 eV narrower in an ionic crystal.", "Coordinates of k are in the reciprocal axes of the conventional cell."], "structure": {"origin_choice": 2, "cell": {"a": 4.225, "c": 10.873}, "sites": [["Au", "4c", 0, 0, 0.5], ["Cl", "4e", 0.25, 0.25, 0.1649]], "relaxed_in": "r²SCAN+rVV10", "starting_structure": "a calculated one from the Alexandria database"}, "values": {"band_gap_eV": 2.92, "gap_type": "direct", "valence_top_at": "near k = (0, 0, 0.15)", "conduction_bottom_at": "near k = (0, 0, 0.15)", "least_direct_gap_eV": 2.92, "band_gap_with_spin_orbit_eV": 2.84, "least_direct_gap_with_spin_orbit_eV": 2.84}, "ground_state": {"method": "r²SCAN+rVV10", "program": "dft", "energy_above_hull_meV_per_atom": 18, "band_gap_eV": 2.1, "band_gap_with_spin_orbit_eV": 2.03, "magnetic_order": "none"}, "notes_on_the_results": {"notes": ["The remaining notes are on the crystal's structure and ground state.", "Another structure of this formula, one from the Materials Project in space group I4_1/amd, lies 9 meV per atom below the crystal."]}, "run_times": {"this_property": ["HSE06 single point with band energies, 2 runs (8 atoms): 15 s (64 k-points, bands at 2 k-points) and 15 s (16 k-points, bands at 1 k-point) on 16 vCPUs (Intel Xeon).", "HSE06+SOC single point with band energies (8 atoms, 16 k-points, bands at 1 k-point): 33 s on 16 vCPUs (AMD EPYC).", "Together these used 17 vCPU-minutes."]}}